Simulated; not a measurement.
{"formula": "BaAgAu2Zn", "space_group": "I-4m2", "property": "electric field gradients and quadrupole couplings", "method": {"name": "r²SCAN", "program": "dft", "known_error": "These runs use's own PAW data, which differ from the ground state's."}, "notes": ["The gradients are for atoms at rest. Vzz is the tensor's principal value of largest size. A coupling is the size of eQVzz/h, for the isotope's tabulated quadrupole moment Q (Stone, IAEA, INDC(NDS)-0833, 2021).", "Spin–orbit coupling is left out, which can move the gradients at and beside Au. In our tests it moved some heavy elements' by next to nothing, and Bi's in Bi₂Se₃ by over half."], "caution": "Some of these results are doubtful; see the notes after them.", "structure": {"cell": {"a": 4.475, "c": 11.85}, "sites": [["Ba", "2a", 0, 0, 0], ["Ag", "2c", 0, 0.5, 0.25], ["Au", "4e", 0, 0, 0.3825], ["Zn", "2d", 0, 0.5, 0.75]], "relaxed_in": "r²SCAN", "starting_structure": "a calculated one from the Alexandria database"}, "values": {"sites": {"Ba": {"Vzz_1e21_V_per_m2": 4.3, "asymmetry": 0.0, "isotope": "137Ba", "quadrupole_coupling_size_MHz": 24.5, "highest_NQR_line_MHz": 12.3}, "Ag": {"Vzz_1e21_V_per_m2": 2.52, "asymmetry": 0.0}, "Au": {"Vzz_1e21_V_per_m2": -18.5, "asymmetry": 0.23, "Vzz_axis": "along c (towards a neighbouring Au)", "isotope": "197Au", "quadrupole_coupling_size_MHz": 244, "highest_NQR_line_MHz": 123}, "Zn": {"Vzz_1e21_V_per_m2": 0.6, "asymmetry": 0.0, "isotope": "67Zn", "quadrupole_coupling_size_MHz": 1.78, "highest_NQR_line_MHz": 0.533}}}, "ground_state": {"method": "r²SCAN", "program": "dft", "energy_above_hull_meV_per_atom": 69, "magnetic_order": "none"}, "notes_on_the_results": {"notes": ["By Löwdin's projections in the DFT code, Au's d orbitals hold 9.76 electrons, and dxy + dx²−y² − (dxz + dyz)/2 − dz² is 0.00, with z along the axis of Vzz. These counts move charge from anions to cations, so they compare only between sites with like neighbours, and to about 0.03 electron. A positive imbalance makes Vzz more positive, but uneven p orbitals, which aren't counted, often outweigh it.", "The gradient at Au is less sure than the known error says. Those of linear gold(I) were 11 to 38% too small, and those of square-planar gold(III) up to 1.9 mm/s off, most of all where the measured one is near zero.", "At Ba, Ag and Zn, a coarser mesh of k-points may change the gradient by up to a quarter, or by 0.04 × 10²¹ V/m² where it is small."]}, "run_times": {"this_property": ["r²SCAN single point with electric field gradients (5 atoms, 3,888 k-points): 65 s on 4 vCPUs (Intel Xeon).", "r²SCAN single point with electric field gradients on a coarser k-mesh as a check (5 atoms, 1,600 k-points): 1.7 min on 4 vCPUs (Intel Xeon).", "r²SCAN single point (5 atoms, 864 k-points): 23 s on 4 vCPUs (AMD EPYC).", "Together these used 13 vCPU-minutes."]}}